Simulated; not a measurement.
{"formula": "Sr4Cu6F19", "space_group": "I23", "property": "a calculation that gave no result", "of": {"calculation": "magnetocrystalline anisotropy", "settings": {"functional": "r2SCAN", "self-consistent": false}}, "method": {"name": "magnetocrystalline anisotropy, for the crystal as relaxed in r²SCAN+U (U = 3 eV on Cu)", "program": "dft"}, "notes": ["The remaining notes are on the crystal's structure and ground state.", "r²SCAN+U can choose the wrong magnetic order, or give one to a crystal that really has none."], "caution": "The crystal's structure or ground state is in some doubt; see the notes after the results.", "structure": {"cell": {"a": 9.041}, "sites": [["Sr", "8c", 0.1614, 0.1614, 0.1614], ["Cu", "12e", 0.1698, 0.5, 0], ["F", "2a", 0, 0, 0], ["F", "12d", 0.3321, 0, 0], ["F", "24f", 0.0515, 0.2956, 0.6865]], "relaxed_in": "r²SCAN+U (U = 3 eV on Cu)", "starting_structure": "a calculated one from the Alexandria database"}, "ground_state": {"method": "r²SCAN+U", "program": "dft", "energy_above_hull_meV_per_atom": 40, "magnetic_order": "ferromagnetic"}, "notes_on_the_results": {"notes": ["No orbital moments are given, since the spins' response to spin–orbit coupling could not be solved. By its cubic symmetry the crystal has no anisotropy of second order.", "The remaining notes are on the crystal's structure and ground state.", "The lowest calculated mixture of competing phases rests on the fitted energy of Cu, with which that metal's compounds are usually off by 0.1 eV for each of its atoms, and seldom by over 0.3. Alloys and other metal-rich compounds of Cu are left out in r²SCAN+U, and one of them might lower the mixture.", "The ground state's Fermi level lies about 0.2 eV above a gap of about 2.2 eV, with 1 electron between them for every 29 atoms. A functional without exact exchange, or a high symmetry, can spread out a carrier that the real crystal traps.", "The crystal comes out as a metal with its U, which suits insulators: a U favours moments, and an order of charges or orbitals that would open a gap can be missed."]}, "run_times": {"this_calculation": ["r²SCAN single point with force-theorem magnetic anisotropy, stopped by an error (29 atoms, 5×5×5 k-mesh, spin-polarised): 2.4 min on 16 vCPUs (Intel Xeon)."]}}